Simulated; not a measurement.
{"formula": "MgCu9In2", "space_group": "R-3m", "property": "relaxed structure and formation energy", "method": {"name": "r²SCAN", "program": "dft", "known_error": "On alloys and other crystals with few anions or none in our tests, it missed measured formation enthalpies by 0.05 eV per atom and volumes by 1.5% on average. Its competing phases and elements may have used any of our builds. Put on one zero, their energies agreed within 0.13 meV per atom in nine of ten, but about one magnetic run in fifty ended in another state."}, "notes": ["A learned potential took the relaxation's first steps, and DFT finished it. No distortion of lower symmetry was looked for, except any that an order of spins or orbitals brings, so the crystal may be unstable against one.", "The hull is built from a list of measured and predicted phases of these elements, in the same method. Most of those were relaxed by a learned potential and then loosely by DFT, which in a few left the potential's cell as it was.", "In our tests the cohesive energies of 22 transition metals missed by 0.4 eV per atom on average, and a compound carries its elements' errors in proportion.", "The states at the Fermi level are averaged over about 0.1 eV.", "A label such as Cu1 counts that element's sites, in the structure's order.", "The formation energy is relative to hcp Mg, fcc Cu and tetragonal In.", "Our list of phases has no other structure of this formula, so none was compared."], "values": {"formation_energy_eV_per_atom": -0.014, "energy_above_hull_meV_per_atom": 57, "cohesive_energy_eV_per_atom": 3.48, "band_gap_eV": 0.0, "states_at_fermi_level_per_eV_per_atom": 0.37, "unenhanced_sommerfeld_coefficient_mJ_per_K2_per_mol_of_atoms": 0.88, "density_g_per_cm3": 8.09, "volume_Å3_per_atom": 14.12, "magnetic_order": "none", "dimensions_of_bonding": 3, "is_polar": false, "nearest_neighbours_Å": {"Cu–Cu": 2.45, "Cu–In": 2.82, "Mg–Cu": 2.86}, "neighbours": {"Mg": "18 Cu (6 at 2.86 and 12 at 3.18 Å) and 2 In at 3.34 Å", "Cu1": "6 Cu at 2.46 Å and 6 In at 2.93 Å [icosahedron]", "Cu2": "9 Cu (3 at 2.45, 3 at 2.46 and 3 at 2.86 Å) and 3 Mg at 2.86 Å", "Cu3": "7 Cu (1 at 2.45, 4 at 2.46 and 2 at 2.49 Å), 3 In (2 at 2.82 and 1 at 3.00 Å) and 2 Mg at 3.18 Å [distorted icosahedron]", "In": "12 Cu (6 at 2.82, 3 at 2.93 and 3 at 3.00 Å), 3 In at 3.14 Å and 1 Mg at 3.34 Å"}, "lowest_mixture_of_other_formulas": [{"formula": "MgCu4In", "space_group": "F-43m", "share_of_atoms": 0.5, "formation_energy_eV_per_atom": -0.121, "structure_is_from": "the Materials Project"}, {"formula": "Cu7In3", "space_group": "P-1", "share_of_atoms": 0.278, "formation_energy_eV_per_atom": -0.038, "structure_is_from": "the Materials Project"}, {"formula": "Cu", "share_of_atoms": 0.222}], "energy_above_that_mixture_meV_per_atom": 57}, "structure": {"cell": {"a": 4.951, "c": 23.952}, "sites": [["Mg", "3a", 0, 0, 0], ["Cu", "3b", 0, 0, 0.5], ["Cu", "6c", 0, 0, 0.3335], ["Cu", "18h", 0.1654, 0.8346, 0.2501], ["In", "6c", 0, 0, 0.1396]], "relaxed_in": "r²SCAN", "before_relaxation": {"source": "a calculated one from the Alexandria database", "space_group": "R-3m", "cell": {"a": 5.02, "c": 24.293}, "sites": [["Mg", "3a", 0, 0, 0], ["Cu", "3b", 0, 0, 0.5], ["Cu", "6c", 0, 0, 0.3333], ["Cu", "18h", 0.1654, 0.8346, 0.2501], ["In", "6c", 0, 0, 0.139]]}}, "notes_on_the_results": {"notes": ["No lower state came from starting with parallel spins."]}, "run_times": {"relaxation_and_ground_state": ["The learned potential PET-MAD, first guess at the structure, which DFT may not use (12 atoms): 14 s on 4 vCPUs (AMD EPYC).", "r²SCAN single point, 5 runs (12 atoms): from 11 s (196 k-points, light settings) to 19 s (500 k-points) on 4 vCPUs (Intel Xeon), summing to 82 s.", "r²SCAN relaxation, 2 runs (12 atoms, 4 steps): 9 s (256 k-points) and 21 s (500 k-points) on 16 vCPUs (Intel Xeon).", "r²SCAN single point with band energies (12 atoms, 256 k-points, bands at 150 k-points): 10 s on 16 vCPUs (Intel Xeon).", "Together these used 17 vCPU-minutes."]}}